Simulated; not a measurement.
{"film": "amorphous Ga–Zn oxide (Ga:Zn = 5:1)", "defect": "one F in place of an O", "series": "F atoms in place of O in amorphous Ga–Zn oxide (Ga:Zn = 5:1), from site to site", "method": "Plane-wave PAW DFT in our DFT code, at the one k-point (¼, ¼, ¼) and at the film's own fixed lattice. r²SCAN found the structures, with the middle of a smooth cutoff at 330 eV in the searches and then at 540 eV. HSE06, DD-PBE0 and HISS are single points at those structures, at 510 eV. DD-PBE0 has 1/ε∞ = 0.309 of exact exchange, by the film's calculated ε∞, and HISS is a double range-separated hybrid. An even number of electrons was relaxed without spin, and then tested for a lower magnetic state in r²SCAN, but not in the hybrids. \"HSE06, relaxed\" is no single point, but has each structure converged again in HSE06. At each charge DFT relaxed starting structures about the site. Where a first round of those gave a form of the wanted sort, with an even number of electrons, a learned potential proposed more. The lowest form of that sort was taken, which needn't be the lowest in the cell. Where hops were searched, it then settled, step by step, into any lower minimum that it reaches with its charge kept, either over less than 0.2 eV or, if that minimum is no hop away, by a way no higher than its lowest hop. The film wasn't annealed about it. At +1 it's the ion F⁻ at the chosen O's site, or within 2.5 Å of it. At −1, r²SCAN searched for a form that traps two further electrons on metals, of which one lies within 4.2 Å of that site or of the ion. Where there is none, or the level (+1/−1) lies over the conduction edge, it's a shallow donor as far as this search shows, and any such trap is at most metastable. Its starts had the ion at or beside its site, so that form and level are for an ion that has had no time to diffuse away. Parting into a neutral vacancy and a distant ion is often lower, and is estimated apart, where both were calculated. That adds the vacancy's formation energy to that of the added ion that is its cell's lowest in r²SCAN, with no interaction or barrier. Charge 0 wasn't searched, since all three traps of one electron that we tested gave it to the band in a larger cell. A formation energy has the Fermi level at the same method's conduction edge, counts F from ½F₂ and O from ½O₂ at rest, and has Kumagai and Oba's correction for a charge's images. A level (q/q′) is the Fermi level at which those charges' lowest forms tie. Unless they say otherwise, levels are counted from the same method's conduction edge in the perfect cell, with its atoms at rest, so a positive one is in the band. The valence edge is that cell's highest filled level, and a level under it means that the holes would rather be in the band. Two charges' forms may lie at different places, and what is calculated from both then includes the energy of that move. The edges are from a 2×2×2 mesh through Γ. Electrons that spread over more than a quarter of the atoms are the band's, and give no value. Atoms' charges and spins, lengths and harmonic wavenumbers are r²SCAN's, the last with all but the defect's own atoms held. A free energy adds the ideal gases, those atoms' modes and an O₂'s spin states, less the chosen O's three modes for each O of the film that those atoms include or replace, and no other change in the film's vibrations or edges. To see whether the glass itself had relaxed, each of r²SCAN's forms was undone and relaxed, which can miss a gain. A form one hop away wasn't, and may include one. It's the end of a hop that was recorded, and others may end lower. In, Ga and Zn count as bonded to O, F or N within 2.65, 2.35 and 2.5 Å, and to Cl within 0.35 more. Two anions are bonded within 2.1 Å, or 2.3 with Cl. A metal's count of O leaves out an added O₂. Its bond to O is broken or made if it passes that length by 0.15 Å on both sides. Coordinates are in Å from the middle of the defect's anions, or from the O that has most of a lone hole, as are a form's distances to the chosen site and to other forms. The film's change leaves out any atom that is added or taken out, with its bonds.", "film's_making": "The film is modelled by 8 cubic, periodic and stoichiometric cells of 174 atoms, with no surface and no hydrogen of their own. A learned potential cooled each from a melt, at 10 K/ps from 1,900 to 700 K, at no pressure. r²SCAN relaxed the cells to zero pressure, though a cube keeps a shear stress of about 1 GPa, and aged them: it put a vacancy (neutral, and +2) or a proton at each O, or a hydride beside each metal atom, relaxed, undid that and relaxed again, and kept any form that was over 0.04 eV lower with no O–O or metal–metal bond. A wider search can still find lower ones. A sputtered or ALD film isn't made so, and its structure may differ.", "known_errors": "At 30 sites of ten such defects in three compositions, r²SCAN's search was repeated with up to twice the starts and other random shakes. Of their 55 forms, 51 kept their energy within 0.05 eV. The other four differed by 0.3 to 0.5 eV (20 to 35% of r²SCAN's mean gap), two each way, so a search can miss a lower form. The two that fell were among the five traps beside F or Cl, so the level (+1/−1) may well be too high, there by 0.15 eV. In cells four times as large, relaxed again in r²SCAN at the lower cutoff and with no new search, 55 formation energies moved by 0.13 eV, and 39 levels by 0.12 (root mean squares; both about 9% of that gap). Those of charged added O, of two holes and of two trapped electrons moved by up to 0.5. At the same structures, 16 r²SCAN levels differed in VASP by 0.04 eV, and 47 formation energies by 0.08 (root mean squares; 3 and 6% of that gap). From each method's conduction edge, 27 two-electron levels of added O, and of N, F or Cl in an O's place, lay on average 0.60 eV higher in r²SCAN than in the RPA with G₀W₀'s edge, and 0.42 higher in HSE06 (20 and 14% of G₀W₀'s gap). DD-PBE0's and HISS's differed from the RPA's by 2 and 4% of it (root mean squares).", "lab_check": "No energy or level of this defect in an amorphous film was compared with a measurement, so those and their trends with composition are unchecked. In crystals, the enthalpies of making ZnF₂ and GaF₃ from their metals' oxides and F₂, with O₂ given off, were compared with measured ones, at 298 K and with r²SCAN's harmonic modes. HSE06's were 2.5% off (0.05 eV for each F; a root mean square), within our bar of 0.2 eV, r²SCAN's and DD-PBE0's 3%, and HISS's 6%. In crystalline In₂O₃ and ZnO, r²SCAN's search found no form that traps further electrons. That agrees with measured films of In₂O₃ and (Mg,Zn)O, in which F is a shallow donor, though most of their F gives no carrier. HSE06's gap of amorphous InGaZnO₄ is 21% under measured ones, and DD-PBE0's and HISS's are 8 to 9% over.", "cell": {"atoms": "Ga60 Zn12 O102", "side_Å": 12.78, "film's_density_g/cm³": 5.2}, "site": "cell 4, site 130 (Ga3), an O that was chosen at random, apart from its cell's others", "that_O_in_the_perfect_film": {"its_metals_(and_how_many_O_each_has)": "Ga at 1.81 Å (4 O), Ga at 1.87 Å (5 O), Ga at 1.96 Å (5 O)", "Bader_charge_e": -1.33, "electron's_potential_energy_over_the_mean_at_O_eV": -0.01, "atoms_within_3.5_Å_of_it_xyz": "O 0.00 0.00 0.00; Ga 0.72 -1.15 1.19; Ga -1.13 1.40 0.50; Ga -0.14 0.00 -1.95; O -1.58 1.17 -1.47; O 1.65 -0.77 -1.96; O 0.21 2.46 1.38; O 1.85 -0.14 2.25; O 1.58 -2.53 0.33; O -0.58 -2.28 1.91; O -2.31 0.91 1.92; O -1.11 -1.40 -2.69; Ga 1.42 1.67 2.63; Ga 2.97 0.56 -1.68"}, "cell's_gap_eV": {"r²SCAN": 2.16, "HSE06": 3.33, "DD-PBE0": 4.65, "HISS": 4.38, "HSE06, relaxed": 3.34}, "calculated_static_permittivity_in_the_correction": 11.0, "charges": [{"charge": "+1", "starting_structures": "22", "it_is": "a fluoride ion", "its_anions": [{"atom": "F", "its_metals_(and_how_many_O_each_has)": "Ga at 1.91 Å (4 O), Ga at 1.91 Å (4 O)", "Bader_charge_e": -0.79}], "from_the_chosen_site_Å": 0.87, "film's_change": {"furthest_move": "Ga by 0.72 Å", "move_over_0.5_Å": "2 Ga, 3 O and 1 Zn", "bonds_broken": "1 Ga–O and 1 Zn–O", "bonds_made": "5 Ga–O and 3 Zn–O"}, "atoms_within_3.5_Å_xyz": "F 0.00 0.00 0.00; Ga 1.13 -1.24 0.92; Ga -0.95 1.65 -0.17; O -1.19 1.13 -1.99; O -0.35 -2.33 1.21; O 2.26 0.10 1.46; O 0.41 2.70 0.56; O -2.16 1.41 1.23; O 1.75 -2.28 -0.46; O 1.73 -0.26 -2.42; Ga 0.07 0.32 -3.02; Ga 1.70 1.88 1.77; O 0.30 1.22 3.13", "its_own_atoms'_wavenumbers_cm⁻¹": [518, 231, 174], "formation_energy_eV": {"r²SCAN": -0.47, "HSE06": -0.21, "DD-PBE0": 0.32, "HISS": 0.26, "HSE06, relaxed": -0.19}, "of_which_the_images'_correction_in_r²SCAN_eV": 0.1, "to_add_for_a_free_energy_eV": {"against": "1 bar of F₂ and 0.2 bar of O₂"}}, {"charge": "−1", "starting_structures": "45, of which 10 shared their charge with a band, or had no bond to hold it", "it_is": "a fluoride ion, with two electrons trapped near it", "its_anions": [{"atom": "F", "its_metals_(and_how_many_O_each_has)": "Ga at 1.90 Å (4 O), Ga at 1.93 Å (4 O)", "Bader_charge_e": -0.79}], "trapped_electrons": {"of_the_highest_filled_level": "Ga with 3 O has 21% (and gains 0.64 e), Ga with 3 O has 19% (and gains 0.62 e)", "closest_of_those_metals": "Ga–Ga at 2.39 Å, against 3.20 in the perfect film"}, "from_the_chosen_site_Å": 0.8, "film's_change": {"furthest_move": "O by 3.37 Å", "move_over_0.5_Å": "9 O, 3 Zn and 5 Ga", "bonds_broken": "8 Ga–O and 1 Zn–O", "bonds_made": "10 Ga–O and 4 Zn–O"}, "atoms_within_3.5_Å_xyz": "F 0.00 0.00 0.00; Ga -0.97 1.63 -0.04; Ga 1.08 -1.18 1.08; O -1.18 1.26 -1.93; O -0.41 -2.28 1.35; O 2.26 0.17 1.47; O 1.72 -2.19 -0.33; O 0.41 2.71 0.63; O -2.19 1.19 1.35; O 1.76 -0.19 -2.36; Ga 0.09 0.39 -2.92; Ga 1.67 1.92 1.85; O 0.23 1.10 3.00", "its_own_atoms'_wavenumbers_cm⁻¹": [508, 252, 190], "trapped_electrons'_Kohn–Sham_level_from_the_conduction_edge_eV": {"r²SCAN": -1.73, "HSE06": -2.54, "DD-PBE0": -3.72, "HISS": -3.26, "HSE06, relaxed": -2.53}, "formation_energy_eV": {"r²SCAN": 0.19, "HSE06": 0.01, "DD-PBE0": -0.48, "HISS": -0.16, "HSE06, relaxed": -0.01}, "of_which_the_images'_correction_in_r²SCAN_eV": 0.08, "to_add_for_a_free_energy_eV": {"against": "1 bar of F₂ and 0.2 bar of O₂"}}], "between_the_charges'_forms_in_r²SCAN_Å": {"+1 and −1": 0.1}, "levels_from_the_conduction_edge_eV": {"(+1/−1)": {"r²SCAN": 0.33, "HSE06": 0.11, "DD-PBE0": -0.4, "HISS": -0.21, "HSE06, relaxed": 0.09}}, "stablest_of_these_charges_at_the_conduction_edge,_before_any_hop": {"r²SCAN": "+1", "HSE06": "+1", "DD-PBE0": "−1", "HISS": "−1", "HSE06, relaxed": "+1"}, "those_methods_agree_on_it": false, "formation_energy_of_this_site's_bare_vacancy,_before_any_settling_elsewhere,_by_charge_eV": {"+2": {"r²SCAN": 4.74, "HSE06": 5.1, "DD-PBE0": 6.28, "HISS": 6.29, "HSE06, relaxed": 5.14}, "0": {"r²SCAN": 3.57, "HSE06": 3.4, "DD-PBE0": 3.52, "HISS": 3.78, "HSE06, relaxed": 3.4}}, "energy_of_filling_it_from_½F₂,_with_electrons_at_the_conduction_edge_eV": {"from charge 0 to +1": {"r²SCAN": -4.04, "HSE06": -3.61, "DD-PBE0": -3.21, "HISS": -3.52, "HSE06, relaxed": -3.59}, "from charge +2 to +1": {"r²SCAN": -5.2, "HSE06": -5.31, "DD-PBE0": -5.97, "HISS": -6.02, "HSE06, relaxed": -5.34}}, "if_it_parts_into_that_vacancy_and_a_distant_ion": {"added_ions_compared_in_this_cell": 2, "formation_energy_of_the_lowest_at_−1_eV": {"r²SCAN": -3.87, "HSE06": -3.87, "DD-PBE0": -4.46, "HISS": -4.42, "HSE06, relaxed": -3.89}, "its_sum_with_the_neutral_vacancy's_eV": {"r²SCAN": -0.3, "HSE06": -0.47, "DD-PBE0": -0.94, "HISS": -0.64, "HSE06, relaxed": -0.49}, "that_sum_over_the_searched_form_at_−1_eV": {"r²SCAN": -0.49, "HSE06": -0.48, "DD-PBE0": -0.46, "HISS": -0.47, "HSE06, relaxed": -0.48}, "level_(+1/−1)_with_that_sum,_from_the_conduction_edge_eV": {"r²SCAN": 0.08, "HSE06": -0.13, "DD-PBE0": -0.63, "HISS": -0.45, "HSE06, relaxed": -0.15}}, "notes": ["At charge +1, this is the form into which it settled while its hops were searched, 0.05 eV under the first search's lowest in r²SCAN. ", "At charge −1, the film doesn't go back once the defect is undone, but in r²SCAN stays 0.64 eV over where it began.", "In r²SCAN, HSE06 and relaxed HSE06 it's a shallow donor here, unless the ion can leave its site behind, and this form at −1 is at most metastable."], "note_on_the_runs": "A run of rough relaxations has up to four, with the time of all and the steps of the longest.", "run_times": ["rough r²SCAN relaxations of a search, in our DFT code, 35 runs (174 atoms): 107 to 1,831 s each on 4 vCPUs (AMD EPYC, AMD EPYC 9755, Intel Xeon).", "relaxations with a learned potential, and not DFT (174 atoms): 7 s on one shared H100.", "r²SCAN relaxation and single point, in our DFT code, 4 runs (174 atoms): 242 to 338 s each on 8 vCPUs (AMD EPYC, AMD EPYC 9755, Intel Xeon).", "single points in HSE06, DD-PBE0, HISS, with the search for lower states, in our DFT code, 3 runs (174 atoms): 39 to 48 s each on one H100.", "HSE06 relaxation and single point, in our DFT code, 3 runs (174 atoms): 21 to 37 s each on one H100.", "r²SCAN force constants by finite differences, in our DFT code, 4 runs (174 atoms): 189 to 325 s each on 8 vCPUs (AMD EPYC, AMD EPYC 9755, Intel Xeon 6975P-C).", "the molecule F₂ in each method, with its modes, in our DFT code (2 atoms): 155 s on 8 vCPUs (AMD EPYC).", "the molecule O₂ in each method, in our DFT code (2 atoms): 44 s on one H200.", "rough r²SCAN relaxations of a search, in our DFT code (174 atoms): 8 s on one H200.", "r²SCAN relaxation and single point, in our DFT code (174 atoms): 11 s on one H200.", "single points in HSE06, DD-PBE0, HISS, with the search for lower states, in our DFT code (174 atoms): 35 s on one H200.", "HSE06 relaxation and single point, in our DFT code (174 atoms): 18 s on one H200.", "single points in r²SCAN, HSE06, DD-PBE0, HISS, with the search for lower states, in our DFT code (174 atoms): 113 s on one H200.", "single points in HSE06, with the search for lower states, in our DFT code (174 atoms): 34 s on one H200."]}